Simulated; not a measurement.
{"formula": "Pd(AsF6)2", "space_group": "P-1", "property": "spin–orbit splittings at the band edges", "method": {"name": "r²SCAN with spin–orbit coupling", "program": "dft", "known_error": "In our tests on 11 semiconductors with no atom heavier than tellurium, r²SCAN's split-off energies were typically 5% under the measured ones (in Carrier and Wei, arXiv:cond-mat/0403409), while its gaps are usually too narrow, and its spin splittings have had only one test against measurement (Sakano et al., arXiv:1205.3005)."}, "notes": ["The bands, and so the gap, were made self-consistent with spin–orbit coupling, with no atom moved.", "The crystal has an inversion, which with time reversal keeps every level twofold, so no band's spins are split.", "Coordinates of k are in the reciprocal axes of the conventional cell.", "The remaining notes are on the crystal's structure and ground state.", "A crystal with this formula and space group has been made, but this one began from another, predicted structure, and needn't have the same arrangement of atoms."], "caution": "The crystal's structure or ground state is in some doubt; see the notes after the results.", "values": {"r²SCAN_gap_without_the_coupling_eV": 0.99, "r²SCAN_gap_with_the_coupling_eV": 0.97, "valence_top_at": "zone-boundary point k = (0.5, 0.5, 0.5)", "conduction_bottom_at": "near k = (0.5, 0.33, −0.17)", "valence_spin_splitting_meV": 0, "valence_spin_splitting_coefficient_α_eV_Å": 0, "conduction_spin_splitting_meV": 0, "conduction_spin_splitting_coefficient_α_eV_Å": 0}, "structure": {"cell": {"a": 5.056, "b": 5.065, "c": 8.264, "alpha": 86.21, "beta": 76.09, "gamma": 68.38}, "sites": [["Pd", "1a", 0, 0, 0], ["As", "2i", 0.4746, 0.7658, 0.2693], ["F", "2i", 0.2821, 0.2011, 0.9362], ["F", "2i", 0.238, 0.7152, 0.4391], ["F", "2i", 0.2898, 0.1808, 0.6335], ["F", "2i", 0.26, 0.7094, 0.1282], ["F", "2i", 0.2783, 0.1189, 0.2596], ["F", "2i", 0.3293, 0.59, 0.7641]], "relaxed_in": "r²SCAN+rVV10", "starting_structure": "a guess, made by putting other elements into another crystal's structure, and relaxing or resizing it with learned potentials"}, "ground_state": {"method": "r²SCAN+rVV10", "program": "dft", "energy_above_hull_meV_per_atom": 46, "magnetic_order": "none"}, "notes_on_the_results": {"notes": ["Without the coupling, neither edge is a threefold level that lies clear of the other bands, so no split-off energy is given.", "The remaining notes are on the crystal's structure and ground state.", "The crystal lies 46 meV per atom above another structure of this formula, one from our own calculations in space group P-1 too, with much the same sites but 4% smaller in volume.", "In our tests on compounds of Rh, Ir, Pd, Pt or Au with oxygen or a halogen, so narrow a gap in r²SCAN+rVV10 was typically 45 to 65% narrower than HSE06's, which may itself be too wide."]}, "run_times": {"this_property": ["r²SCAN single point (15 atoms, 60 k-points): 15 s on 4 vCPUs (AMD EPYC).", "r²SCAN single point (15 atoms, 224 k-points): 12 s on 16 vCPUs (AMD EPYC).", "r²SCAN single point with band energies, 2 runs (15 atoms, 120 k-points): 9 s (bands at 47 k-points) and 35 s (bands at 359 k-points) on 16 vCPUs (AMD EPYC).", "r²SCAN+SOC single point with band energies (15 atoms, 90 k-points, with a search for the band edges over many further k-points): 18 s on 16 vCPUs (AMD EPYC).", "Together these used 21 vCPU-minutes."]}}